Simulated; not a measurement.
{"formula": "YNiSn3", "space_group": "I4mm", "property": "electric field gradients and quadrupole couplings", "method": {"name": "r²SCAN", "program": "our DFT code", "known_error": "In our tests on 74 crystals, 83 quadrupole couplings of various elements lay typically 10% from the measured ones, and within 25% four times in five, though small ones can be far off."}, "notes": ["The gradients are for atoms at rest. Vzz is the tensor's principal value of largest size. A coupling is the size of eQVzz/h, for the isotope's tabulated quadrupole moment Q (Stone, IAEA, INDC(NDS)-0833, 2021). A site's number counts its element's sites in the structure's order.", "Spin–orbit coupling is left out, which can move the gradients at and beside Sn. In our tests it moved some heavy elements' by next to nothing, and Bi's in Bi₂Se₃ by over half.", "The gradient at Ni is less sure than the known error says. In our repeats of gradients over 0.3 × 10²¹ V/m² that passed our other checks, our DFT code's and VASP's sizes differed by over a quarter at 17 of 48 sites of Ni and 12 of 44 of Ir, against 4% of all others."], "caution": "Some of these results are doubtful; see the notes after them.", "structure": {"cell": {"a": 4.723, "c": 10.465}, "sites": [["Y", "2a", 0, 0, 0], ["Ni", "2a", 0, 0, 0.3056], ["Sn", "2a", 0, 0, 0.5393], ["Sn", "4b", 0, 0.5, 0.2266]], "relaxed_in": "r²SCAN", "starting_structure": "a guess, made by putting other elements into a known structure and scaling its cell"}, "values": {"sites": {"Y": {"Vzz_1e21_V_per_m2": -1.33, "asymmetry": 0.0}, "Ni": {"Vzz_1e21_V_per_m2": -2.11, "asymmetry": 0.0, "Vzz_axis": "along c (towards a neighbouring Sn)", "isotope": "61Ni", "quadrupole_coupling_size_MHz": 8.27, "highest_NQR_line_MHz": 4.14}, "Sn1": {"Vzz_1e21_V_per_m2": -5.15, "asymmetry": 0.0}, "Sn2": {"Vzz_1e21_V_per_m2": 19.8, "asymmetry": 0.73}}}, "ground_state": {"method": "r²SCAN", "program": "our DFT code", "energy_above_hull_meV_per_atom": 162, "magnetic_order": "none"}, "notes_on_the_results": {"notes": ["By Löwdin's projections, Ni's d orbitals hold 8.96 electrons, and dxy + dx²−y² − (dxz + dyz)/2 − dz² is −0.04, with z along the axis of Vzz. These counts move charge from anions to cations, so they compare only between sites with like neighbours, and to about 0.03 electron. A positive imbalance makes Vzz more positive, but uneven p orbitals, which aren't counted, often outweigh it.", "At Y, Sn1 and Sn2, a coarser mesh of k-points may change the gradient by up to a quarter, or by 0.04 × 10²¹ V/m² where it is small.", "The remaining notes are on the crystal's structure and ground state.", "The crystal's relaxation moved far from the starting structure.", "Another structure of this formula, one built by analogy with a form of YNiGe₃, in space group Cmmm, lies 148 meV per atom below the crystal."]}, "run_times": {"this_property": ["Our DFT code, r²SCAN single point with electric field gradients, 2 runs (5 atoms): 35 s (1,600 k-points) and 72 s (3,456 k-points) on 4 vCPUs (Intel Xeon).", "Our DFT code, r²SCAN single point (5 atoms, 864 k-points): 25 s on 4 vCPUs (Intel Xeon).", "Together these used 8.8 vCPU-minutes."]}}